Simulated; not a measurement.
{"pair": "O–Ni", "atomic_numbers": [8, 28], "series": ["Short-range repulsion between O and another atom", "Short-range repulsion between Ni and another atom"], "about": "The energy of two neutral atoms as they're pushed together, over that of the separate atoms in the same method. It sets how an ion scatters and slows in plasma etching, sputtering and implantation. Each value is that of the lowest electronic state found with the nuclei at rest. A real collision can be too fast to stay in that state, and can eject electrons, and in a solid the neighbours change the last few eV.", "method": "All-electron calculations in PySCF, spin-unrestricted, with scalar relativity (spin-free X2C), Gaussian nuclei, density fitting and no spin–orbit coupling. The basis is Dyall's uncontracted all-electron triple-zeta one, to which we added even-tempered diffuse functions, and d and f functions in its gaps. It has no counterpoise correction. Of the functionals, r²SCAN is the main one, and only ωB97M-V has a term for dispersion.", "search": "At each distance r²SCAN searched the spins and the numbers of filled σ, π, δ and φ orbitals, in the like double-zeta basis, with real orbitals and the symmetry C2v. It moved one electron at a time, tried the neighbouring distances' configurations and orbitals, and tried opposite spins on the two atoms. The other methods ranked up to twelve of its configurations within 2 eV of its lowest, in that basis. Its own lowest few and each of theirs were then run in the triple-zeta basis, where each method gives its lowest. They all start from r²SCAN's orbitals, so they can miss a state that it puts higher or lacks, as where Hartree–Fock would part the two spins further, or slide into another of the same symmetry. No solution's stability was tested, so one may be a saddle point, and too high. For each free atom, up to eight within 2 eV were run in every method. A d-block atom was also run from every high-spin filling of its s and d orbitals, and of their hybrids. Under about 100 eV, Hartree–Fock then made a like search of its own for the pair, and gives the lower of its two results. MP2 and CCSD(T) weren't run on that search's states.", "correlated_methods": "CCSD(T) is unrestricted MP2 in the triple-zeta basis, plus the difference between CCSD(T) and MP2 in the double-zeta one, without its highest empty orbitals. For the pair it's the lowest over the configurations that are lowest in r²SCAN, ωB97M-V or MP2. A run with an amplitude over 0.6 has broken down, and isn't counted, for the pair or for an atom. CCSD(T) also needs the same Hartree–Fock determinant in both bases. So under 100 eV it isn't given where a jump in the difference between their MP2 correlation energies suggests otherwise, as at about 0.2% of points. MP2 and CCSD(T) correlate all 36 electrons.", "formulas": "ZBL, Kr–C and Molière aren't calculations of this pair. They're the general screened Coulomb formulas that simulators of sputtering and implantation use, with the last two on Firsov's screening length, as in SDTrimSP's manual (Mutzke et al., report IPP 2019-02).", "numerical_checks": "A sample of 89 pairs was searched again, about twice as widely. Atoms with open d shells are the hardest to search, and there is one such atom in 39 of those pairs, and two in 14. Of the sample's 1845 distances, the second search was over 0.05 eV lower at 5 (at worst by 0.08 eV, for Mg–La at 2.2 Å, or 4% of its energy of 2.11 eV), and the first at 4 (at worst by 0.12 eV, for Br–Zr at 2 Å, or 7.1% of its energy of -1.67 eV). At 24 test geometries of 12 pairs, a much finer grid, exact integrals on the same density, and dropping fewer nearly dependent functions each moved r²SCAN's repulsion by at most 0.004 eV, and at most 0.7%.", "lab_check": "This sort of pair hasn't been checked against measurements, which we have only for pairs of noble gases. Pairs of noble gases missed our check against 26 curves of 14 pairs, which were fitted to the scattering of fast beams between 1954 and 1974, and mostly come from one review (Leonas, Sov. Phys. Usp. 15, 266 (1973)). At the middles of those curves, from 0.4 to 78 eV, r²SCAN's closest approach is off by a mean 5.4% (the mark was 5%, the signed mean is +3.7% and the worst 13%), CCSD(T)'s by 5.4% and the ZBL formula's by 9.7%. In its changes between pairs, of a mean 0.61 Å, r²SCAN is off by 21% (the mark was a third), with the right sign in 219 of the 222 over 0.1 Å.", "doubts": ["Some of these results are doubtful; see the notes after them."], "free_atoms_in_r²SCAN": {"O": {"spin": 2, "highest_filled_level_eV": -7.9}, "Ni": {"spin": 2, "highest_filled_level_eV": -5.02}}, "energies_eV": [{"distance_Å": 0.125, "r²SCAN": 10764.5, "LDA": 10755.3, "PBE0": 10763.7, "ωB97M-V": 10766.5, "Hartree–Fock": 10769.3, "MP2": 10766.3, "CCSD(T)": 10765.4, "ZBL": 10711.3, "Kr–C": 10900.7, "Molière": 10433.5}, {"distance_Å": 0.15, "r²SCAN": 7771.6, "LDA": 7763.0, "PBE0": 7770.7, "ωB97M-V": 7773.2, "Hartree–Fock": 7775.1, "MP2": 7772.9, "CCSD(T)": 7771.8, "ZBL": 7785.6, "Kr–C": 7940.2, "Molière": 7611.5}, {"distance_Å": 0.2, "r²SCAN": 4398.8, "LDA": 4391.7, "PBE0": 4398.0, "ωB97M-V": 4399.8, "Hartree–Fock": 4400.0, "MP2": 4398.8, "CCSD(T)": 4397.7, "ZBL": 4518.7, "Kr–C": 4652.8, "Molière": 4484.6}, {"distance_Å": 0.25, "r²SCAN": 2723.2, "LDA": 2716.8, "PBE0": 2722.5, "ωB97M-V": 2724.2, "Hartree–Fock": 2723.9, "MP2": 2723.1, "CCSD(T)": 2722.0, "ZBL": 2845.8, "Kr–C": 2971.5, "Molière": 2899.2}, {"distance_Å": 0.3, "r²SCAN": 1813.0, "LDA": 1806.8, "PBE0": 1812.3, "ωB97M-V": 1814.0, "Hartree–Fock": 1814.1, "MP2": 1813.2, "CCSD(T)": 1812.2, "ZBL": 1892.9, "Kr–C": 2006.4, "Molière": 1997.1}, {"distance_Å": 0.35, "r²SCAN": 1264.6, "LDA": 1258.7, "PBE0": 1264.0, "ωB97M-V": 1265.7, "Hartree–Fock": 1266.9, "MP2": 1265.6, "CCSD(T)": 1264.6, "ZBL": 1310.7, "Kr–C": 1408.9, "Molière": 1439.9}, {"distance_Å": 0.4, "r²SCAN": 882.1, "LDA": 877.1, "PBE0": 881.8, "ωB97M-V": 883.3, "Hartree–Fock": 885.2, "MP2": 883.3, "CCSD(T)": 882.8, "ZBL": 936.4, "Kr–C": 1018.7, "Molière": 1073.5}, {"distance_Å": 0.45, "r²SCAN": 609.7, "LDA": 605.7, "PBE0": 609.3, "ωB97M-V": 610.5, "Hartree–Fock": 611.5, "MP2": 610.2, "CCSD(T)": 609.7, "ZBL": 686.2, "Kr–C": 753.8, "Molière": 820.7}, {"distance_Å": 0.5, "r²SCAN": 427.1, "LDA": 423.7, "PBE0": 426.8, "ωB97M-V": 427.8, "Hartree–Fock": 428.8, "MP2": 427.4, "CCSD(T)": 427.0, "ZBL": 513.5, "Kr–C": 568.4, "Molière": 639.5}, {"distance_Å": 0.6, "r²SCAN": 220.6, "LDA": 217.7, "PBE0": 220.5, "ωB97M-V": 221.2, "Hartree–Fock": 223.1, "MP2": 220.8, "CCSD(T)": 220.8, "ZBL": 302.3, "Kr–C": 338.2, "Molière": 404.5}, {"distance_Å": 0.7, "r²SCAN": 121.5, "LDA": 118.8, "PBE0": 121.6, "ωB97M-V": 122.1, "Hartree–Fock": 125.4, "MP2": 121.4, "CCSD(T)": 122.0, "ZBL": 187.3, "Kr–C": 211.1, "Molière": 265.5}, {"distance_Å": 0.8, "r²SCAN": 69.51, "LDA": 66.94, "PBE0": 69.72, "ωB97M-V": 70.14, "Hartree–Fock": 74.45, "MP2": 69.26, "CCSD(T)": 70.17, "ZBL": 120.6, "Kr–C": 136.8, "Molière": 178.7}, {"distance_Å": 0.9, "r²SCAN": 39.52, "LDA": 37.03, "PBE0": 39.83, "ωB97M-V": 40.19, "Hartree–Fock": 45.18, "MP2": 39.47, "CCSD(T)": 40.34, "ZBL": 79.96, "Kr–C": 91.26, "Molière": 122.4}, {"distance_Å": 1.0, "r²SCAN": 21.0, "LDA": 18.64, "PBE0": 21.47, "ωB97M-V": 21.8, "Hartree–Fock": 27.36, "MP2": 21.39, "CCSD(T)": 21.93, "ZBL": 54.29, "Kr–C": 62.34, "Molière": 85.01}, {"distance_Å": 1.1, "r²SCAN": 9.541, "LDA": 7.309, "PBE0": 10.13, "ωB97M-V": 10.42, "Hartree–Fock": 16.35, "MP2": 10.22, "CCSD(T)": 10.47, "ZBL": 37.58, "Kr–C": 43.39, "Molière": 59.65}, {"distance_Å": 1.2, "r²SCAN": 2.669, "LDA": 0.556, "PBE0": 3.327, "ωB97M-V": 3.573, "Hartree–Fock": 9.463, "MP2": 3.015, "CCSD(T)": 3.55, "ZBL": 26.45, "Kr–C": 30.67, "Molière": 42.21}, {"distance_Å": 1.3, "r²SCAN": -1.237, "LDA": -3.247, "PBE0": -0.547, "ωB97M-V": -0.349, "Hartree–Fock": 5.317, "CCSD(T)": -0.442, "ZBL": 18.9, "Kr–C": 21.93, "Molière": 30.08}, {"distance_Å": 1.4, "r²SCAN": -3.277, "LDA": -5.2, "PBE0": -2.578, "ωB97M-V": -2.419, "Hartree–Fock": 2.878, "MP2": -2.004, "CCSD(T)": -2.579, "ZBL": 13.68, "Kr–C": 15.85, "Molière": 21.56}], "closest_approach": {"about": "The turning point of a head-on collision with that energy in the centre-of-mass frame, by interpolating each method's energies.", "values": [{"energy_eV": 1, "distance_Å": {"r²SCAN": 1.236, "LDA": 1.191, "PBE0": 1.252, "ωB97M-V": 1.258, "MP2": 1.247, "CCSD(T)": 1.257, "ZBL": 2.37, "Kr–C": 2.328, "Molière": 2.382}, "formulas'_errors_in_%_of_r²SCAN's_distance": {"ZBL": 91.8, "Kr–C": 88.4, "Molière": 92.8}, "of_the_methods_but_Hartree–Fock": {"spread_in_%_of_r²SCAN's_distance": 5.4, "against_ZBL": "all stop the atoms closer together"}}, {"energy_eV": 3, "distance_Å": {"r²SCAN": 1.194, "LDA": 1.157, "PBE0": 1.207, "ωB97M-V": 1.211, "Hartree–Fock": 1.393, "MP2": 1.2, "CCSD(T)": 1.211, "ZBL": 1.926, "Kr–C": 1.946, "Molière": 2.021}, "formulas'_errors_in_%_of_r²SCAN's_distance": {"ZBL": 61.4, "Kr–C": 63.0, "Molière": 69.3}, "of_the_methods_but_Hartree–Fock": {"spread_in_%_of_r²SCAN's_distance": 4.6, "against_ZBL": "all stop the atoms closer together"}}, {"energy_eV": 10, "distance_Å": {"r²SCAN": 1.095, "LDA": 1.071, "PBE0": 1.101, "ωB97M-V": 1.105, "Hartree–Fock": 1.19, "MP2": 1.102, "CCSD(T)": 1.105, "ZBL": 1.501, "Kr–C": 1.546, "Molière": 1.637}, "formulas'_errors_in_%_of_r²SCAN's_distance": {"ZBL": 37.1, "Kr–C": 41.2, "Molière": 49.5}, "of_the_methods_but_Hartree–Fock": {"spread_in_%_of_r²SCAN's_distance": 3.1, "against_ZBL": "all stop the atoms closer together"}}, {"energy_eV": 30, "distance_Å": {"r²SCAN": 0.945, "LDA": 0.933, "PBE0": 0.948, "ωB97M-V": 0.949, "Hartree–Fock": 0.982, "MP2": 0.946, "CCSD(T)": 0.95, "ZBL": 1.164, "Kr–C": 1.206, "Molière": 1.301}, "formulas'_errors_in_%_of_r²SCAN's_distance": {"ZBL": 23.1, "Kr–C": 27.6, "Molière": 37.6}, "of_the_methods_but_Hartree–Fock": {"spread_in_%_of_r²SCAN's_distance": 1.8, "against_ZBL": "all stop the atoms closer together"}}, {"energy_eV": 100, "distance_Å": {"r²SCAN": 0.734, "LDA": 0.73, "PBE0": 0.735, "ωB97M-V": 0.736, "Hartree–Fock": 0.742, "MP2": 0.734, "CCSD(T)": 0.735, "ZBL": 0.845, "Kr–C": 0.877, "Molière": 0.955}, "formulas'_errors_in_%_of_r²SCAN's_distance": {"ZBL": 15.0, "Kr–C": 19.4, "Molière": 30.0}, "of_the_methods_but_Hartree–Fock": {"spread_in_%_of_r²SCAN's_distance": 0.8, "against_ZBL": "all stop the atoms closer together"}}, {"energy_eV": 300, "distance_Å": {"r²SCAN": 0.552, "LDA": 0.551, "PBE0": 0.552, "ωB97M-V": 0.552, "Hartree–Fock": 0.553, "MP2": 0.552, "CCSD(T)": 0.552, "ZBL": 0.602, "Kr–C": 0.625, "Molière": 0.67}, "formulas'_errors_in_%_of_r²SCAN's_distance": {"ZBL": 9.0, "Kr–C": 13.1, "Molière": 21.4}, "of_the_methods_but_Hartree–Fock": {"spread_in_%_of_r²SCAN's_distance": 0.3, "against_ZBL": "all stop the atoms closer together"}}, {"energy_eV": 1000, "distance_Å": {"r²SCAN": 0.3827, "LDA": 0.3819, "PBE0": 0.3826, "ωB97M-V": 0.3828, "Hartree–Fock": 0.3831, "MP2": 0.3828, "CCSD(T)": 0.3828, "ZBL": 0.3899, "Kr–C": 0.403, "Molière": 0.4128}, "formulas'_errors_in_%_of_r²SCAN's_distance": {"ZBL": 1.9, "Kr–C": 5.3, "Molière": 7.9}, "of_the_methods_but_Hartree–Fock": {"spread_in_%_of_r²SCAN's_distance": 0.2, "against_ZBL": "all stop the atoms closer together"}}, {"energy_eV": 3000, "distance_Å": {"r²SCAN": 0.2392, "LDA": 0.2389, "PBE0": 0.2392, "ωB97M-V": 0.2392, "Hartree–Fock": 0.2392, "MP2": 0.2392, "CCSD(T)": 0.2391, "ZBL": 0.2439, "Kr–C": 0.2489, "Molière": 0.2458}, "formulas'_errors_in_%_of_r²SCAN's_distance": {"ZBL": 2.0, "Kr–C": 4.0, "Molière": 2.7}, "of_the_methods_but_Hartree–Fock": {"spread_in_%_of_r²SCAN's_distance": 0.1, "against_ZBL": "all stop the atoms closer together"}}]}, "momentum_transfer_cross_section": {"about": "The classical scattering integral of 1 − cos θ over the impact area, at that energy in the centre-of-mass frame, by our own quadrature. A calculated curve counts only where it's positive, so the pair's attraction is left out. The nuclear stopping is the energy that the moving atom loses to one at rest, integrated over the impact area, and so is that area times half its loss in a head-on collision. It's for the elements' mean masses, and leaves out electronic stopping.", "values": [{"energy_eV": 100, "area_Å²": {"r²SCAN": 2.04, "LDA": 2.01, "PBE0": 2.04, "ωB97M-V": 2.05, "MP2": 2.04, "CCSD(T)": 2.05, "ZBL": 2.76, "Kr–C": 2.98, "Molière": 3.52}, "formulas'_errors_in_%_of_r²SCAN's_area": {"ZBL": 35.2, "Kr–C": 45.9, "Molière": 72.6}, "nuclear_stopping": {"O on Ni": {"energy_in_the_laboratory_eV": 127, "eV_Å²": {"r²SCAN": 87.3, "ZBL": 118.0}}, "Ni on O": {"energy_in_the_laboratory_eV": 467, "eV_Å²": {"r²SCAN": 320.0, "ZBL": 433.0}}}}, {"energy_eV": 300, "area_Å²": {"r²SCAN": 1.18, "LDA": 1.17, "PBE0": 1.18, "ωB97M-V": 1.18, "MP2": 1.18, "CCSD(T)": 1.18, "ZBL": 1.46, "Kr–C": 1.57, "Molière": 1.85}, "formulas'_errors_in_%_of_r²SCAN's_area": {"ZBL": 23.2, "Kr–C": 33.0, "Molière": 56.4}, "nuclear_stopping": {"O on Ni": {"energy_in_the_laboratory_eV": 382, "eV_Å²": {"r²SCAN": 152.0, "ZBL": 187.0}}, "Ni on O": {"energy_in_the_laboratory_eV": 1401, "eV_Å²": {"r²SCAN": 557.0, "ZBL": 687.0}}}}, {"energy_eV": 1000, "area_Å²": {"r²SCAN": 0.595, "LDA": 0.593, "PBE0": 0.594, "ωB97M-V": 0.595, "MP2": 0.595, "CCSD(T)": 0.594, "ZBL": 0.648, "Kr–C": 0.696, "Molière": 0.766}, "formulas'_errors_in_%_of_r²SCAN's_area": {"ZBL": 8.9, "Kr–C": 17.1, "Molière": 28.9}, "nuclear_stopping": {"O on Ni": {"energy_in_the_laboratory_eV": 1273, "eV_Å²": {"r²SCAN": 255.0, "ZBL": 277.0}}, "Ni on O": {"energy_in_the_laboratory_eV": 4669, "eV_Å²": {"r²SCAN": 934.0, "ZBL": 1020.0}}}}, {"energy_eV": 3000, "area_Å²": {"r²SCAN": 0.264, "LDA": 0.263, "PBE0": 0.264, "ωB97M-V": 0.264, "MP2": 0.264, "CCSD(T)": 0.264, "ZBL": 0.273, "Kr–C": 0.288, "Molière": 0.292}, "formulas'_errors_in_%_of_r²SCAN's_area": {"ZBL": 3.5, "Kr–C": 9.3, "Molière": 10.8}, "nuclear_stopping": {"O on Ni": {"energy_in_the_laboratory_eV": 3818, "eV_Å²": {"r²SCAN": 339.0, "ZBL": 351.0}}, "Ni on O": {"energy_in_the_laboratory_eV": 14006, "eV_Å²": {"r²SCAN": 1240.0, "ZBL": 1290.0}}}}]}, "electronic_states": {"about": "In r²SCAN. The screening is the energy as a share of the bare nuclei's repulsion. The spin is the excess of electrons with one spin over those with the other, or 2S. Where S² is well over S(S + 1), the determinant mixes several spin states, and its spin needn't be the true ground state's. Other methods' spins are given where their lowest configuration's differs. A dipole is positive if the second atom's end is. The next configuration's energy is over the lowest's, and is given only where one that was run lies within 1 eV. It has to differ in its numbers of σ, π, δ or φ electrons, or of doubly filled orbitals.", "values": [{"distance_Å": 0.125, "screening": 0.417, "electrons": "16 σ, 16 π, 4 δ", "spin": 0, "S²": 0.0, "highest_filled_level_eV": -7.99, "dipole_D": -0.28, "starts_tried": 4}, {"distance_Å": 0.15, "screening": 0.361, "electrons": "16 σ, 16 π, 4 δ", "spin": 0, "S²": 0.0, "highest_filled_level_eV": -7.27, "dipole_D": 0.76, "starts_tried": 7}, {"distance_Å": 0.2, "screening": 0.273, "electrons": "16 σ, 16 π, 4 δ", "spin": 0, "S²": 0.0, "highest_filled_level_eV": -6.67, "dipole_D": 1.47, "starts_tried": 7}, {"distance_Å": 0.25, "screening": 0.211, "electrons": "16 σ, 16 π, 4 δ", "spin": 0, "S²": 0.0, "highest_filled_level_eV": -6.78, "dipole_D": 1.25, "starts_tried": 7}, {"distance_Å": 0.3, "screening": 0.169, "electrons": "16 σ, 16 π, 4 δ", "spin": 0, "S²": 0.0, "highest_filled_level_eV": -7.02, "dipole_D": 0.73, "starts_tried": 6}, {"distance_Å": 0.35, "screening": 0.137, "electrons": "16 σ, 16 π, 4 δ", "spin": 0, "S²": 0.0, "highest_filled_level_eV": -7.21, "dipole_D": 0.11, "starts_tried": 6}, {"distance_Å": 0.4, "screening": 0.109, "electrons": "18 σ, 14 π, 4 δ", "spin": 2, "S²": 2.05, "highest_filled_level_eV": -6.07, "dipole_D": -0.79, "starts_tried": 11}, {"distance_Å": 0.45, "screening": 0.0851, "electrons": "18 σ, 14 π, 4 δ", "spin": 2, "S²": 2.05, "highest_filled_level_eV": -5.71, "dipole_D": -1.84, "starts_tried": 11}, {"distance_Å": 0.5, "screening": 0.0662, "electrons": "18 σ, 14 π, 4 δ", "spin": 2, "S²": 2.04, "highest_filled_level_eV": -5.49, "dipole_D": -2.33, "next_configuration_eV": 0.78, "starts_tried": 10}, {"distance_Å": 0.6, "screening": 0.041, "electrons": "18 σ, 14 π, 4 δ", "spin": 2, "S²": 2.03, "highest_filled_level_eV": -5.15, "dipole_D": -2.93, "next_configuration_eV": 0.28, "starts_tried": 11}, {"distance_Å": 0.7, "screening": 0.0264, "electrons": "17 σ, 15 π, 4 δ", "spin": 2, "S²": 2.01, "highest_filled_level_eV": -4.56, "dipole_D": -1.04, "next_configuration_eV": 0.05, "starts_tried": 11}, {"distance_Å": 0.8, "screening": 0.0172, "electrons": "17 σ, 15 π, 4 δ", "spin": 2, "S²": 2.01, "highest_filled_level_eV": -4.41, "dipole_D": -1.05, "next_configuration_eV": 0.07, "starts_tried": 11}, {"distance_Å": 0.9, "screening": 0.011, "electrons": "18 σ, 14 π, 4 δ", "spin": 2, "S²": 2.0, "highest_filled_level_eV": -4.93, "dipole_D": -2.11, "next_configuration_eV": 0.14, "starts_tried": 11}, {"distance_Å": 1.0, "screening": 0.00651, "electrons": "18 σ, 14 π, 4 δ", "spin": 2, "S²": 2.0, "highest_filled_level_eV": -5.15, "dipole_D": -1.0, "next_configuration_eV": 0.38, "starts_tried": 11}, {"distance_Å": 1.1, "screening": 0.00325, "electrons": "18 σ, 14 π, 4 δ", "spin": 2, "S²": 2.0, "highest_filled_level_eV": -5.38, "dipole_D": 0.17, "next_configuration_eV": 0.54, "starts_tried": 13}, {"distance_Å": 1.2, "screening": 0.000993, "electrons": "18 σ, 14 π, 4 δ", "spin": 2, "S²": 2.01, "highest_filled_level_eV": -5.56, "dipole_D": 1.26, "next_configuration_eV": 0.63, "starts_tried": 34}, {"distance_Å": 1.3, "screening": -0.000498, "electrons": "18 σ, 14 π, 4 δ", "spin": 2, "S²": 2.01, "highest_filled_level_eV": -5.69, "dipole_D": 2.21, "next_configuration_eV": 0.67, "starts_tried": 34}, {"distance_Å": 1.4, "screening": -0.00142, "electrons": "18 σ, 14 π, 4 δ", "spin": 2, "S²": 2.01, "highest_filled_level_eV": -5.77, "dipole_D": 3.01, "next_configuration_eV": 0.66, "starts_tried": 38}]}, "convergence_with_the_basis": [{"distance_Å": 0.25, "r²SCAN_eV": {"double_zeta": 2751.1, "triple_zeta": 2723.2, "quadruple_zeta": 2722.1}, "triple_over_quadruple_in_%": 0.0}, {"distance_Å": 0.6, "r²SCAN_eV": {"double_zeta": 225.4, "triple_zeta": 220.6, "quadruple_zeta": 220.2}, "triple_over_quadruple_in_%": 0.2}, {"distance_Å": 0.9, "r²SCAN_eV": {"double_zeta": 40.74, "triple_zeta": 39.52, "quadruple_zeta": 39.44}, "triple_over_quadruple_in_%": 0.2}, {"distance_Å": 1.2, "r²SCAN_eV": {"double_zeta": 2.847, "triple_zeta": 2.669, "quadruple_zeta": 2.668}, "triple_over_quadruple_in_%": 0.0}], "against_VASP": {"about": "How close VASP's PAW files can come. These are other runs than those above: r²SCAN without spin and with Fermi smearing of 0.3 eV, for the pair and its atoms, so that both codes treat spin and occupations alike. The values are free energies. VASP had its PBE-made files, a cubic box of 11 Å and the stated cutoff. Its error is against PySCF with all electrons, and includes those of its frozen cores, its overlapping spheres, its cutoff and its box, and that of PySCF's basis. The box's reached 3.5% in tests with Cs, at 3 eV. VASP's error is given as a percentage only where the all-electron repulsion is over 3 eV. A null is a run that didn't converge or finish, as VASP's may not where its spheres overlap far.", "values": [{"distance_Å": 0.7, "all_electrons_eV": 119.4, "VASP_eV": {"O and Ni at 400 eV": 134.1, "O and Ni_pv at 400 eV": 165.9, "O_h_GW and Ni_sv_GW at 900 eV": 151.6}, "error_in_%": {"O and Ni at 400 eV": 12.3, "O and Ni_pv at 400 eV": 38.9, "O_h_GW and Ni_sv_GW at 900 eV": 26.9}}, {"distance_Å": 0.8, "all_electrons_eV": 67.43, "VASP_eV": {"O and Ni at 400 eV": 81.53, "O and Ni_pv at 400 eV": 90.86, "O_h_GW and Ni_sv_GW at 900 eV": 79.74}, "error_in_%": {"O and Ni at 400 eV": 20.9, "O and Ni_pv at 400 eV": 34.7, "O_h_GW and Ni_sv_GW at 900 eV": 18.3}}, {"distance_Å": 0.9, "all_electrons_eV": 37.51, "VASP_eV": {"O and Ni at 400 eV": 46.62, "O and Ni_pv at 400 eV": 48.45, "O_h_GW and Ni_sv_GW at 900 eV": 41.7}, "error_in_%": {"O and Ni at 400 eV": 24.3, "O and Ni_pv at 400 eV": 29.2, "O_h_GW and Ni_sv_GW at 900 eV": 11.2}}, {"distance_Å": 1.0, "all_electrons_eV": 19.14, "VASP_eV": {"O and Ni at 400 eV": 23.91, "O and Ni_pv at 400 eV": 24.02, "O_h_GW and Ni_sv_GW at 900 eV": 20.53}, "error_in_%": {"O and Ni at 400 eV": 24.9, "O and Ni_pv at 400 eV": 25.5, "O_h_GW and Ni_sv_GW at 900 eV": 7.2}}, {"distance_Å": 1.1, "all_electrons_eV": 7.79, "VASP_eV": {"O and Ni at 400 eV": 10.03, "O and Ni_pv at 400 eV": 10.0, "O_h_GW and Ni_sv_GW at 900 eV": 8.237}, "error_in_%": {"O and Ni at 400 eV": 28.8, "O and Ni_pv at 400 eV": 28.4, "O_h_GW and Ni_sv_GW at 900 eV": 5.7}}, {"distance_Å": 1.2, "all_electrons_eV": 0.986, "VASP_eV": {"O and Ni at 400 eV": 2.013, "O and Ni_pv at 400 eV": 2.016, "O_h_GW and Ni_sv_GW at 900 eV": 1.15}}, {"distance_Å": 1.3, "all_electrons_eV": -2.882, "VASP_eV": {"O and Ni at 400 eV": -2.386, "O and Ni_pv at 400 eV": -2.407, "O_h_GW and Ni_sv_GW at 900 eV": -2.787}}, {"distance_Å": 1.4, "all_electrons_eV": -4.908, "VASP_eV": {"O and Ni at 400 eV": -4.644, "O and Ni_pv at 400 eV": -4.69, "O_h_GW and Ni_sv_GW at 900 eV": -4.84}}, {"distance_Å": 1.5, "all_electrons_eV": -5.812, "VASP_eV": {"O and Ni at 400 eV": -5.651, "O and Ni_pv at 400 eV": -5.703, "O_h_GW and Ni_sv_GW at 900 eV": -5.762}}, {"distance_Å": 1.6, "all_electrons_eV": -6.054, "VASP_eV": {"O and Ni at 400 eV": -5.943, "O and Ni_pv at 400 eV": -5.99, "O_h_GW and Ni_sv_GW at 900 eV": -6.016}}, {"distance_Å": 1.8, "all_electrons_eV": -5.589, "VASP_eV": {"O and Ni at 400 eV": -5.517, "O and Ni_pv at 400 eV": -5.553, "O_h_GW and Ni_sv_GW at 900 eV": -5.561}}]}, "notes_on_the_results": {"doubts": ["The free Ni atom was run several times, for different pairs, and ended in determinants within 0.001 eV of each other, which differ in how its open shell is filled. Their highest filled levels run from -5.02 to -4.99 eV, so that level is unsure by 0.6%."]}, "run_times": ["a free atom's levels in PySCF, in r²SCAN and then Hartree–Fock, to choose its frozen core, 2 runs (1 atoms): 2 to 14 s each on 16 vCPUs (AMD EPYC).", "all-electron runs of a free atom in PySCF: a search of its configurations in r²SCAN, and then LDA, PBE0, ωB97M-V, Hartree–Fock, MP2 and CCSD(T), 2 runs (1 atoms): 5 to 200 s each on 16 vCPUs (AMD EPYC).", "all-electron runs of the pair at each distance in PySCF: a search of its configurations in r²SCAN, and then LDA, PBE0, ωB97M-V, Hartree–Fock, MP2 and CCSD(T) (2 atoms): 5,396 s on 16 vCPUs (AMD EPYC).", "a search of the pair's configurations, in all-electron Hartree–Fock in PySCF (2 atoms): 276 s on 16 vCPUs (AMD EPYC).", "all-electron runs of a free atom in PySCF, from each high-spin filling of its s and d orbitals: r²SCAN, LDA, PBE0, ωB97M-V, Hartree–Fock, MP2 and CCSD(T) (1 atoms): 283 s on 16 vCPUs (Intel Xeon).", "a wider search of the pair's configurations, in all-electron r²SCAN in PySCF (2 atoms): 511 s on 16 vCPUs (Intel Xeon).", "all-electron r²SCAN single points without spin in PySCF, of the pair and its atoms (2 atoms): 68 s on 16 vCPUs (AMD EPYC)."]}